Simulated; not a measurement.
{"formula": "Cs2RbAuF6", "space_group": "Fm-3m", "property": "band gap", "method": {"name": "HSE06, without phonons or spin–orbit coupling, but for the values that name the coupling", "program": "dft", "known_error": "We have no test on such magnets, and in our tests on 44 magnetic insulators of 3d metals HSE06 missed the measured gap by 0.7 eV on average."}, "notes": ["Whether the gap is direct is judged in the zone of the magnetic cell, which is twice as large as the crystal's primitive cell and folds its bands.", "That is with the moments along c, and is only an estimate, since a magnet's band edges may be other states in the two methods.", "The remaining notes are on the crystal's structure and ground state.", "r²SCAN can choose the wrong magnetic order, or give one to a crystal that really has none."], "structure": {"cell": {"a": 9.48}, "sites": [["Cs", "8c", 0.25, 0.25, 0.25], ["Rb", "4a", 0, 0, 0], ["Au", "4b", 0.5, 0.5, 0.5], ["F", "24e", 0.2769, 0, 0]], "relaxed_in": "r²SCAN", "starting_structure": "a calculated one from the Materials Project"}, "values": {"band_gap_eV": 3.11, "gap_type": "direct", "least_direct_gap_eV": 3.11, "band_gap_with_spin_orbit_eV": 3.02}, "ground_state": {"method": "r²SCAN", "program": "dft", "energy_above_hull_meV_per_atom": 42, "band_gap_eV": 1.66, "band_gap_with_spin_orbit_eV": 1.57, "magnetic_order": "antiferromagnetic"}, "notes_on_the_results": {"notes": ["The gap with spin–orbit coupling is HSE06's, less the 0.09 eV that the coupling takes from the gap in r²SCAN on this structure."]}, "run_times": {"this_property": ["HSE06 single point with band energies (20 atoms, 25 k-points, bands at 3 k-points, spin-polarised): 69 s on 16 vCPUs (Intel Xeon)."]}}